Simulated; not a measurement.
{"formula": "Sb2S3", "space_group": "Pnma", "property": "the optical frequencies, with the atoms that move in each", "method": {"name": "lattice dynamics at Γ, starting from the crystal as relaxed in PBE0", "program": "our DFT code", "run_in": "PBE0", "as_run": ["Our DFT code calculated the vibrations at Γ by perturbation theory in PBE0, for the relaxed crystal. The force constants come from a coarser k-mesh than usual, and are corrected by the change that r²SCAN shows between the two."], "in_general": "The harmonic frequencies at the zone centre of the primitive cell are calculated in the ground state's own method and magnetic order, for a metal or an insulator. They leave out the longitudinal shift, anharmonicity and the rest of the zone, so they can't show that a crystal is stable. Against 15 or more crystals' measurements, r²SCAN's and HSE06's highest frequency was typically 2 or 3% off, more if soft. Our DFT code gives the force constants, or VASP the forces on displaced atoms, from which our own scripts take them. The scripts impose the crystal's symmetry and the acoustic sum rule, and find the modes."}, "notes": ["Our DFT code calculated the vibrations at Γ by perturbation theory in PBE0, for the relaxed crystal. The force constants come from a coarser k-mesh than usual, and are corrected by the change that r²SCAN shows between the two."], "caution": "Some of these results are doubtful; see the notes after them.", "structure": {"cell": {"a": 12.019, "b": 3.82, "c": 11.406}, "sites": [["Sb", "4c", 0.0372, 0.25, 0.174], ["Sb", "4c", 0.3605, 0.25, 0.9663], ["S", "4c", 0.0459, 0.25, 0.62], ["S", "4c", 0.1966, 0.25, 0.3138], ["S", "4c", 0.3753, 0.25, 0.5629]], "relaxed_in": "PBE0", "starting_structure": "a measured one from the Crystallography Open Database"}, "values": {"lowest_optical_vibration_at_Γ_in_cm⁻¹": 16, "highest_vibration_at_Γ_without_the_longitudinal_shift_in_cm⁻¹": 363}, "notes_on_the_results": {"notes": ["Optical vibrations at Γ in cm⁻¹, each with the element that has the largest share of its kinetic energy: 16 (86% Sb), 25 (69% Sb), 27 (98% Sb), 28 (98% Sb), 32 (73% Sb), 33 (88% Sb), 41 (81% Sb), 42 (81% Sb), 44 (82% Sb), 51 (69% Sb), 59 (73% Sb), 59 (86% Sb), 60 (87% Sb), 68 (80% Sb), 78 (78% Sb), 86 (67% Sb), 94 (64% Sb), 103 (83% Sb), 107 (80% Sb), 110 (73% S), 113 (81% S), 121 (64% S), 124 (69% S), 124 (82% Sb), 125 (74% Sb), 144 (90% S), 148 (83% S), 189 (100% S), 190 (96% S), 190 (99% S), 192 (96% S), 206 (95% S), 207 (95% S), 211 (100% S), 211 (100% S), 216 (85% S), 218 (87% S), 235 (87% S), 236 (87% S), 242 (90% S), 243 (90% S), 251 (80% S), 253 (80% S), 260 (85% S), 263 (84% S), 286 (85% S), 289 (86% S), 305 (81% S), 318 (80% S), 322 (87% S), 324 (84% S), 329 (87% S), 331 (82% S), 334 (86% S), 335 (84% S), 356 (79% S), 363 (79% S). In a polar crystal these are the transverse frequencies.", "The lowest frequency is too near zero to tell whether the crystal would distort, since for such a vibration a real one under 20 cm⁻¹ can't be told from an imaginary one.", "Each element's frequency in cm⁻¹, if one of its atoms moved in every primitive cell, all in step, with the other atoms held, as a root mean square over sites and directions: Sb 130 and S 234. That leaves out the forces between an atom and its own copies, the nearest 3.8 Å away, so an atom that moved alone could be far faster. The root mean square of all the frequencies at Γ, with the three acoustic ones as zero, is 199 cm⁻¹."], "on_the_method": {"caveats": ["The lowest frequency is too near zero to tell whether the crystal would distort, since for such a vibration a real one under 20 cm⁻¹ can't be told from an imaginary one."]}}, "run_times": {"this_calculation": ["Our DFT code, PBE0 DFPT Γ-point phonons with their ground state (20 atoms, 6 k-points): 24 min on 16 vCPUs (AMD EPYC).", "Our DFT code, r²SCAN DFPT Γ-point phonons with their ground state, 2 runs (20 atoms): 2.4 min (6 k-points) and 6.6 min (32 k-points) on 16 vCPUs.", "Together these used 8.8 vCPU-hours."]}}